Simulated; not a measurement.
{"fragment": "Co(CO)", "formula": "CoCO", "covered_by": "Si*, 16 in the cell, or 13.7 a nm²", "face": "CoSi(100)", "about": "Part of a network of reactions for the thermal atomic layer deposition of CoSi on itself. The slab was cut from the crystal at rev-vdW-DF2's lattice (a = 4.419 Å), and is 7.5 Å thick, with its lowest 50% of atoms held and Co and Si outermost. In rev-vdW-DF2 it had the lowest surface energy, by only 1 to 3%, of 29 endings of 6 low-index faces that aren't polar, each in its smallest cell, at chemical potentials midway between those of the film's equilibria with its two neighbouring solids. In rev-vdW-DF2's tests of this slab with Cl, CO and an adatom, a finer k-mesh than the energies' moved an energy of adsorption by up to 0.008 eV (0.5%), a wider cell (where the site was the same) by 0.005 eV (0.3%), and more held layers by 0.01 eV (0.7%), where the percentages are of those energies' mean size. The clean slab has no moment in rev-vdW-DF2, but r²SCAN+rVV10 has a magnetic state that is 20 meV an atom lower, which isn't used.", "method": "Plane-wave PAW DFT in our DFT code. rev-vdW-DF2 made the structures and vibrations, from starts that learned potentials proposed, and r²SCAN+rVV10, optB88-vdW and RPBE are single points on those structures. optB88-vdW is close kin to rev-vdW-DF2, so their agreement shows little. RPBE has no dispersion, so it binds large fragments too weakly, to the slab and to each other. A star marks what is adsorbed. Energies are electronic, with no zero-point energy unless they say so. PET-MAD ran with D3 dispersion. The slab is Co48Si48, with its lowest 48 atoms held, in a cell of 1.17 nm² by 25 Å, with a dipole correction. Its k-mesh is 2×2 shifted for structures and 3×3 for energies, which are extrapolated from a Gaussian smearing of 0.2 eV. Each energy had a search for lower electronic states. rev-vdW-DF2's also tested for a magnet, and the other methods have spin only where it found one. In a bond or a structure the slab's atoms are marked (s) and the layer's (l), and z is from the slab's highest atom under the layer alone. Atoms count as bonded within 1.22 times the sum of their covalent radii plus 0.1 Å, and hollows of different stacking aren't told apart. Wavenumbers are with the slab held still, so by the reduced mass the stretch of a bond to one of its atoms is too low, by up to about half where that atom is much the lighter. The layer is held still too, so the stretch of a heavy atom's bond to one of its light atoms can be several times too low. The layer serves as the surface. Its atoms stay near their places in the lowest arrangement found in which all touch the slab, and none of the slab's moves by over about 1.8 Å. Each energy is taken against that layer alone. Whatever the equation names is added to the whole layer. Whether such a layer would form, or last at a process's temperature, isn't tested here.", "the_layer_alone_in_rev-vdW-DF2": {"copies_by_their_bonds": {"Si to 1 Co and 1 Si": 6, "Si to 2 Co and 1 Si": 3, "Si to 1 Co": 2, "Si to 2 Co and 2 Si": 2, "Si to 1 Si": 2, "Si to 2 Co and 3 Si": 1}, "contacts_of_bonding_length_between_copies": {"Si–Si": 22}}, "known_errors": ["Against 9 binding energies of H, O and small molecules on Ru, Rh and Ir, derived from measurements, the mean absolute error was 0.33 eV (29% of the mean size) in rev-vdW-DF2, 0.49 (43%) in r²SCAN+rVV10, 0.33 (29%) in optB88-vdW and 0.29 (25%) in RPBE. In rev-vdW-DF2, all of them were too strong. RPBE's error is mostly that of NH₃ and two alkanes, which it binds too weakly or not at all. In rev-vdW-DF2, 7 differences between them of over 0.2 eV (0.61 on average) were 25% off, and 100% had the right sign. So rev-vdW-DF2 missed our pass mark (0.2 eV and 25%, with differences under 50% off and 85% right in sign). Trends between faces are barely tested. No measured case had a halogen, a precursor or a large ligand, or was on Mo or a compound.", "In all 26 whole reactions that were checked against tabulated enthalpies (of metal halides, carbonyls and RuO₄), all four methods put the way from the gaseous precursor to the film too far uphill, by a mean 1.6 to 1.9 eV a molecule (47% to 57% of the mean size). Their spread doesn't show this error, and how it's shared among the steps is unknown.", "That check is of clean faces. Among spectators only two values were checked, water's binding among O on Ru and CO's barrier to burning among O on Rh (with 0.44 of a layer, against the measured 0.5), and the mean absolute error was 0.18 eV (20% of the mean size) in rev-vdW-DF2, 0.33 (37%) in r²SCAN+rVV10, 0.18 (21%) in optB88-vdW and 0.27 (30%) in RPBE. These are too few for a pass.", "A lower arrangement may exist. A fragment that is no step's reactant has seldom had such a start.", "Of 161 random states and tops on covered faces, a search twice as long from another seed found one lower by over 0.1 eV for 29 (18%), by 1.12 eV at most, and only a higher one for 25. It found one for 1 of the 2 that had none.", "In 14 random cases with no spin in the narrower cells, VASP's r²SCAN+rVV10 gave the saddles' heights over their two ends within 0.008 eV of this program's on average (1.0% of their mean size), and 0.04 eV at worst."], "search": "The learned potential PET-MAD relaxed 112 starts, and then 64 changes to the lowest. Another learned potential relaxed the lowest again, with more starts. DFT relaxed 4 of the proposed structures.", "reaction": "Co(solid) + CH4(g) + H2O(g) → Co(CO)* + 3 H2(g)", "its_energy_eV": {"covered": {"rev-vdW-DF2": 0.68, "r²SCAN+rVV10": 0.98, "optB88-vdW": 0.66, "RPBE": 0.93, "range": "0.32 eV, 39% of their mean size (0.32 eV without RPBE)", "signs": "agree"}, "clean": {"rev-vdW-DF2": 1.7, "optB88-vdW": 1.61, "RPBE": 1.96}}, "rise_from_the_clean_face_eV": {"rev-vdW-DF2": -1.02, "r²SCAN+rVV10": -1.21, "optB88-vdW": -0.95, "RPBE": -1.04, "range": "0.26 eV, 25% of their mean size (0.26 eV without RPBE)", "signs": "agree"}, "in_rev-vdW-DF2": {"bonded": "Co to 1 Co and 5 Si", "bonded_on_the_clean_face": "Co to 3 Co and 2 Si; C to 1 Co", "bonds_to_the_slab_Å": {"Co1–Si(l)": [2.25, 2.27, 2.29, 2.4], "Co1–Si(s)": [2.41], "Co1–Co(s)": [2.59]}, "own_bonds_Å": {"Co1–C2": 1.75, "C2–O3": 1.16}, "bader_charge_e": -0.5, "bader_charges_e": {"Co1": -0.26, "C2": 0.88, "O3": -1.12}, "work_function_eV": {"the_layer_alone": 4.54, "with_it": 4.77}, "wavenumbers_cm-1": "49 59 182 214 226 437 463 537 1984", "structure_Å": "Co1 0.00 0.00 1.99; C2 -0.40 -0.07 3.69; O3 -0.68 -0.12 4.81; Si(s) -0.92 0.48 -0.19; Co(s) 1.29 -0.52 -0.20; Si(l) 1.93 -1.23 1.97; Si(l) -0.65 2.29 1.70; Si(l) 1.62 1.34 1.13; Si(l) -1.29 -1.59 1.06"}, "notes": ["The solid metal has r²SCAN+rVV10's own change with spin, which is larger than rev-vdW-DF2's. So no energy against it is given in that method where the surface takes rev-vdW-DF2's."], "doubts": ["Some of these results are doubtful; see the notes after them."], "notes_on_the_results": {"doubts": ["Co(CO)* on the clean face has a moment, but r²SCAN+rVV10 would make the whole slab a magnet. So that method ran without spin, and its energy includes rev-vdW-DF2's change with spin, of -0.05 eV."]}, "run_times": ["a search for a fragment's layers with the learned potential PET-MAD (120 atoms): 4,148 s on 16 vCPUs (AMD EPYC).", "anneals by molecular dynamics, and relaxations with a learned potential, and not DFT (112 atoms): 157 s on one shared H100.", "relaxations with a learned potential, and not DFT, 2 runs (112 to 115 atoms): 2 to 27 s each on one shared H100.", "rev-vdW-DF2 relaxation of a slab in our DFT code, 9 runs (112 to 115 atoms): 84 to 866 s each on 16 vCPUs (AMD EPYC, Intel Xeon).", "rev-vdW-DF2 single point on a slab in our DFT code, with a search for lower electronic states, 5 runs (112 to 115 atoms): 29 to 812 s each on 16 vCPUs (AMD EPYC, Intel Xeon).", "a search for a fragment's poses with the learned potential PET-MAD (115 atoms): 714 s on 16 vCPUs (AMD EPYC).", "r²SCAN+rVV10 single point on a slab in our DFT code, with a search for lower electronic states, 2 runs (112 to 115 atoms): 140 to 573 s each on 16 vCPUs (AMD EPYC, Intel Xeon).", "optB88-vdW single point on a slab in our DFT code, with a search for lower electronic states, 2 runs (112 to 115 atoms): 60 to 139 s each on 16 vCPUs (AMD EPYC, Intel Xeon).", "RPBE single point on a slab in our DFT code, with a search for lower electronic states, 2 runs (112 to 115 atoms): 55 to 68 s each on 16 vCPUs (Intel Xeon).", "rev-vdW-DF2 force constants of an adsorbate by finite differences in our DFT code (115 atoms): 486 s on 16 vCPUs (Intel Xeon)."]}